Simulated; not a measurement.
{"formula": "RbPdThS3", "space_group": "P2_1/m", "property": "relaxed structure and formation energy", "method": {"name": "r²SCAN+rVV10", "program": "our DFT code"}, "notes": ["The values with spin–orbit coupling rest on a further run, with no atom moved. All the others leave it out. In our tests on ThN and ThTe, the coupling raised the formation energy by 0.01 eV per atom in our DFT code, but by 0.06 and 0.03 in VASP.", "The hull is built from a list of measured and predicted phases of these elements, in the same method. Most of those were relaxed by a learned potential and then loosely by DFT, which in a few left the potential's cell as it was.", "In our tests the cohesive energies of 22 transition metals missed by 0.4 eV per atom on average, and a compound carries its elements' errors in proportion.", "In our tests the cohesive energies of Th to Cm missed by up to 1 eV per atom.", "The states at the Fermi level are averaged over about 0.1 eV.", "A label such as S1 counts that element's sites, in the structure's order.", "The formation energy is relative to bcc Rb, fcc Pd (ferromagnetic in r²SCAN+rVV10, unlike the real metal; the moments lower that metal by about 10 meV per Pd atom), fcc Th and orthorhombic S₈.", "Our list of phases has no other structure of this formula, so none was compared.", "Thorium has no stable isotope, so this crystal is radioactive."], "values": {"formation_energy_eV_per_atom": -1.581, "energy_above_hull_meV_per_atom": 66, "cohesive_energy_eV_per_atom": 5.06, "band_gap_eV": 0.0, "states_at_fermi_level_per_eV_per_atom": 0.13, "unenhanced_sommerfeld_coefficient_mJ_per_K2_per_mol_of_atoms": 0.3, "density_g_per_cm3": 5.22, "volume_Å3_per_atom": 27.6, "magnetic_order": "none", "formation_energy_with_spin_orbit_eV_per_atom": -1.58, "band_gap_with_spin_orbit_eV": 0.0, "states_at_fermi_level_with_spin_orbit_per_eV_per_atom": 0.13, "dimensions_of_bonding": 3, "is_polar": false, "nearest_neighbours_Å": {"Pd–S": 2.34, "Th–S": 2.74, "Rb–S": 3.4}, "neighbours": {"Rb": "7 S at 3.40 to 3.48 Å and 1 Pd at 3.48 Å", "Pd": "4 S (2 at 2.34, 1 at 2.50 and 1 at 2.92 Å), 2 Pd at 2.69 Å and 2 Th at 3.42 Å", "Th": "6 S at 2.74 to 2.86 Å and 2 Pd at 3.42 Å [ThS₆ octahedron, angles 81 to 99°]", "S1": "2 Th at 2.74 Å, 1 Pd at 2.92 Å and 3 Rb (1 at 3.42 and 2 at 3.43 Å)", "S2": "3 Th (1 at 2.85 and 2 at 2.86 Å) and 2 Rb at 3.40 Å", "S3": "3 Pd (2 at 2.34 and 1 at 2.50 Å), 1 Th at 2.79 Å and 2 Rb at 3.48 Å"}, "lowest_mixture_of_other_formulas": [{"formula": "Rb2ThS3", "space_group": "C2/m", "share_of_atoms": 0.389, "formation_energy_eV_per_atom": -1.954, "structure_is_from": "Alexandria"}, {"formula": "ThS2", "space_group": "Pnma", "share_of_atoms": 0.25, "formation_energy_eV_per_atom": -2.329, "structure_is_from": "the Materials Project"}, {"formula": "Rb2Pd3ThS6", "space_group": "Fmmm", "share_of_atoms": 0.222, "formation_energy_eV_per_atom": -1.231, "structure_is_by_analogy": true}, {"formula": "Pd4S", "space_group": "P-42_1c", "share_of_atoms": 0.139, "formation_energy_eV_per_atom": -0.228, "structure_is_from": "the Materials Project"}], "energy_above_that_mixture_meV_per_atom": 66}, "structure": {"cell": {"a": 8.783, "b": 4.181, "c": 9.567, "beta": 109.5}, "sites": [["Rb", "2e", 0.2159, 0.25, 0.2433], ["Pd", "2e", 0.0979, 0.25, 0.5562], ["Th", "2e", 0.6982, 0.25, 0.1605], ["S", "2e", 0.1116, 0.25, 0.8657], ["S", "2e", 0.5279, 0.25, 0.8499], ["S", "2e", 0.7961, 0.25, 0.4699]], "relaxed_in": "r²SCAN+rVV10", "before_relaxation": {"source": "a calculated one from the Alexandria database", "space_group": "P2_1/m", "cell": {"a": 8.985, "b": 4.194, "c": 9.665, "beta": 109.05}, "sites": [["Rb", "2e", 0.2082, 0.25, 0.2422], ["Pd", "2e", 0.0948, 0.25, 0.5695], ["Th", "2e", 0.6917, 0.25, 0.1604], ["S", "2e", 0.1206, 0.25, 0.8643], ["S", "2e", 0.5293, 0.25, 0.8517], ["S", "2e", 0.7985, 0.25, 0.4659]]}}, "notes_on_the_results": {"notes": ["DFT reaches this structure both by itself and after a learned potential has taken the relaxation's first steps. No distortion of lower symmetry was looked for, except any that an order of spins or orbitals brings, so the crystal may be unstable against one.", "Through its 4 S, Pd shares edges with 2 Pd and 2 Th, and corners with 2 Pd (Pd–S–Pd 127°) and 1 Th. Through its 6 S, Th shares edges with 2 Pd and 4 Th, and a corner with 1 Pd. That count leaves out Rb.", "No lower state came from starting with parallel spins.", "Its electrons could fill whole bands, but these overlap the next by at least 1.57 eV."], "on_the_method": {"known_error": "On compounds with a large volume per atom in our tests, it missed measured formation enthalpies by 0.06 eV per atom and volumes by 1.7% on average. Its competing phases and elements may have used any of our builds. Put on one zero, their energies agreed within 0.13 meV per atom in nine of ten, but about one magnetic run in fifty ended in another state."}}, "run_times": {"relaxation_and_ground_state": ["The learned potential PET-MAD, first guess at the structure, which DFT may not use (12 atoms): 10 s on 4 vCPUs (AMD EPYC).", "Our DFT code, r²SCAN+rVV10 single point, 2 runs (12 atoms, 32 k-points, spin-polarised): 23 to 24 s each on 4 vCPUs (Intel Xeon).", "Our DFT code, r²SCAN+rVV10 single point, 4 runs (12 atoms): from 10 s (100 k-points, light settings) to 13 s (100 k-points, spin-polarised, light settings) on 16 vCPUs (Intel Xeon), summing to 48 s.", "Our DFT code, r²SCAN+rVV10 relaxation, 3 runs (12 atoms): from 21 s (48 k-points, 6 steps) to 47 s (280 k-points, 8 steps) on 16 vCPUs (Intel Xeon), summing to 99 s.", "Our DFT code, r²SCAN+rVV10 single point with band energies (12 atoms, 144 k-points, bands at 216 k-points): 15 s on 16 vCPUs (Intel Xeon).", "Our DFT code, r²SCAN+rVV10 single point with density of states (12 atoms, 70 k-points, 560-point k-mesh for the density of states): 9 s on 16 vCPUs (Intel Xeon).", "Our DFT code, r²SCAN+rVV10+SOC single point with density of states (12 atoms, 70 k-points, 560-point k-mesh for the density of states): 53 s on 16 vCPUs (Intel Xeon).", "Together these used 64 vCPU-minutes."]}}